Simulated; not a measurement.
{"formula": "FeCr2Ti3(PO4)6", "space_group": "P1", "property": "effective masses", "method": {"name": "r²SCAN+U without spin–orbit coupling or phonons, as the bare bands' conductivity masses, averaged over each edge's carriers at 300 K", "program": "The DFT code and BoltzTraP2 26.3.1"}, "notes": ["A carrier's mass is the harmonic mean over directions.", "The distance to the next band is the least at one k-point, among the states within 0.1 eV of the edge.", "A density-of-states mass is that of one band with both spins which would hold as many carriers.", "The moments are held in their order, which a real crystal may have lost at 300 K. Another order, even of nearly the same energy, can halve or double a heavy mass.", "Values are capped at 50 mₑ. A heavier mass is only rough, and the interpolation's noise can make it far too light.", "These masses can depend strongly on the U, and with the same U two codes differed by a quarter in one of our tests. Real carriers in such a crystal may hop as small polarons, which are left out.", "Coordinates of k are in the reciprocal axes of the conventional cell.", "The remaining notes are on the crystal's structure and ground state.", "In our tests on oxides, the gap in r²SCAN with a U missed measured ones by 0.5 eV on average, and was about as often too wide as too narrow.", "r²SCAN+U can choose the wrong magnetic order, or give one to a crystal that really has none.", "With a U, an order of the d orbitals can distort a crystal far more than it really does."], "caution": "Some of these results are doubtful; see the notes after them.", "values": {"electron_mass_mₑ": 35, "electron_masses_by_direction_mₑ": {"at 19° from [1−1−1]": 18, "at 24° from [101]": "over 50", "at 4° from [110]": "over 50"}, "electron_density_of_states_mass_mₑ": 13, "effective_density_of_conduction_states_at_300_K_per_cm3": 1.2e+21, "conduction_bottom_at": "Γ", "distance_to_the_next_conduction_band_of_its_spin_eV": 0.05, "distance_to_the_conduction_bottom_of_the_other_spin_eV": 0.01, "hole_mass_mₑ": "over 50", "hole_masses_by_direction_mₑ": {"at 27° from the normal to the ac plane": "over 50", "at 5° from c": "over 50", "at 8° from the normal to the bc plane": "over 50"}, "hole_density_of_states_mass_mₑ": 17, "effective_density_of_valence_states_at_300_K_per_cm3": 1.8e+21, "valence_top_at": "zone-boundary point k = (0.5, −0.5, 0.5)", "distance_to_the_next_valence_band_of_its_spin_eV": 0.52, "distance_to_the_valence_top_of_the_other_spin_eV": 0.09}, "structure": {"cell": {"a": 8.433, "b": 8.438, "c": 8.612, "alpha": 118.36, "beta": 91.71, "gamma": 118.9}, "sites": [["Fe", "1a", 0, 0, 0], ["Cr", "1a", 0.14, 0.718, 0.8621], ["Cr", "1a", 0.6413, 0.7139, 0.3563], ["Ti", "1a", 0.2817, 0.4208, 0.7116], ["Ti", "1a", 0.4956, 0.0029, 0.5039], ["Ti", "1a", 0.7858, 0.4135, 0.2072], ["P", "1a", 0.0945, 0.9141, 0.5989], ["P", "1a", 0.191, 0.5028, 0.1052], ["P", "1a", 0.3985, 0.229, 0.3241], ["P", "1a", 0.5875, 0.9129, 0.8181], ["P", "1a", 0.6886, 0.4959, 0.8935], ["P", "1a", 0.8899, 0.1927, 0.3947], ["O", "1a", 0.0238, 0.5105, 0.1699], ["O", "1a", 0.0543, 0.3761, 0.5853], ["O", "1a", 0.1003, 0.8795, 0.7557], ["O", "1a", 0.1363, 0.1398, 0.6671], ["O", "1a", 0.1729, 0.2969, 0.0481], ["O", "1a", 0.1899, 0.5355, 0.9419], ["O", "1a", 0.2383, 0.0428, 0.1403], ["O", "1a", 0.2475, 0.8986, 0.5137], ["O", "1a", 0.341, 0.3487, 0.4867], ["O", "1a", 0.3867, 0.6961, 0.2685], ["O", "1a", 0.3903, 0.7401, 0.8094], ["O", "1a", 0.4844, 0.1345, 0.3844], ["O", "1a", 0.5225, 0.5165, 0.8541], ["O", "1a", 0.5491, 0.884, 0.6275], ["O", "1a", 0.5577, 0.4066, 0.3017], ["O", "1a", 0.6298, 0.2662, 0.7404], ["O", "1a", 0.6365, 0.1362, 0.9824], ["O", "1a", 0.709, 0.5252, 0.0849], ["O", "1a", 0.7299, 0.0305, 0.4323], ["O", "1a", 0.742, 0.8794, 0.8408], ["O", "1a", 0.8254, 0.3139, 0.3491], ["O", "1a", 0.8788, 0.6591, 0.8959], ["O", "1a", 0.8968, 0.7403, 0.4392], ["O", "1a", 0.9402, 0.0644, 0.2426]], "relaxed_in": "r²SCAN+U (U = 2.5 eV on Fe, 1 eV on Cr and 1.4 eV on Ti)", "starting_structure": "a calculated one from the Materials Project"}, "ground_state": {"method": "r²SCAN+U", "program": "dft", "energy_above_hull_meV_per_atom": 48, "magnetic_order": "ferromagnetic", "kind_of_order_is_decided_in_this_method": false}, "notes_on_the_results": {"notes": ["Electrons, whose edge lies at Γ: 17.7 mₑ at 19° from [1−1−1], 58 at 24° from [101] and 76 at 4° from [110], with a harmonic mean of 34.6. Their density-of-states mass, that of one band with both spins which would hold as many carriers as all their valleys do, is 13.5 mₑ. At the edge's own wavevector, the next band of its spin lies 0.09 eV higher. Among the states within 0.1 eV of the edge, that vertical distance falls to about 0.05 eV. The other spin's edge lies about 0.01 eV higher.", "Holes, whose edge lies at the zone-boundary point k = (0.5, −0.5, 0.5): 210 mₑ at 27° from the normal to the ac plane, 420 at 5° from c and 1000 at 8° from the normal to the bc plane, with a harmonic mean of 370. Their density-of-states mass, that of one band with both spins which would hold as many carriers as all their valleys do, is 17.1 mₑ. At the edge's own wavevector, the next band of its spin lies 2.77 eV lower. Among the states within 0.1 eV of the edge, that vertical distance falls to about 0.52 eV. The other spin's edge lies about 0.09 eV lower.", "The gap of these bands, 0.59 eV, is well under HSE06's, 1.03, but HSE06 can overstate the gaps of such compounds, so either may be the nearer.", "The real crystal may be a metal, without these band edges.", "The remaining notes are on the crystal's structure and ground state.", "The crystal's relaxation began in space group R3 with 36 atoms in the primitive cell, and didn't keep that symmetry.", "The magnetic order is undecided, since the lowest states are too close to rank with confidence."], "on_the_method": {"known_error": "We have no test on magnets or on bands as narrow as its electrons' and holes', whose masses depend strongly on the functional and the U, and whose real carriers often hop as small polarons."}}, "run_times": {"this_property": ["r²SCAN+U single point with band energies, 7 runs (36 atoms, 120 k-points, spin-polarised): from 1.7 min (bands at 1 k-point) to 4.6 min (bands at 235 k-points) on 16 vCPUs (AMD EPYC), summing to 25 min.", "BoltzTraP2, band interpolation and Boltzmann transport (36 atoms, 16 bands, 258 irreducible k-points): 7 s on 4 vCPUs (AMD EPYC).", "Together these used 6.6 vCPU-hours."]}}